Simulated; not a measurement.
{"formula": "Sr4Pt", "space_group": "Cmce", "property": "electric field gradients and quadrupole couplings", "method": {"name": "r²SCAN+rVV10", "program": "dft", "known_error": "These runs use's own PAW data, which differ from the ground state's."}, "notes": ["The gradients are for atoms at rest. Vzz is the tensor's principal value of largest size. A coupling is the size of eQVzz/h, for the isotope's tabulated quadrupole moment Q (Stone, IAEA, INDC(NDS)-0833, 2021). A site's number counts its element's sites in the structure's order.", "Spin–orbit coupling is left out, which can move the gradients at and beside Pt. In our tests it moved some heavy elements' by next to nothing, and Bi's in Bi₂Se₃ by over half.", "We haven't compared a gradient at Pt with measurement, so the known error doesn't cover it."], "caution": "Some of these results are doubtful; see the notes after them.", "values": {"sites": {"Sr1": {"Vzz_1e21_V_per_m2": -5.83, "asymmetry": 0.38, "isotope": "87Sr", "quadrupole_coupling_size_MHz": 43.0, "highest_NQR_line_MHz": 7.08}, "Sr2": {"Vzz_1e21_V_per_m2": -4.07, "asymmetry": 0.01, "isotope": "87Sr", "quadrupole_coupling_size_MHz": 30.0, "highest_NQR_line_MHz": 5.0}, "Pt": {"Vzz_1e21_V_per_m2": 4.25, "asymmetry": 0.39, "Vzz_axis": "at 15° to its shortest bond (to Sr)"}}}, "structure": {"cell": {"a": 8.503, "b": 14.991, "c": 7.077}, "sites": [["Sr", "8e", 0.25, 0.0782, 0.25], ["Sr", "8f", 0, 0.1648, 0.7724], ["Pt", "4a", 0, 0, 0]], "relaxed_in": "r²SCAN+rVV10", "starting_structure": "a calculated one from the Alexandria database"}, "ground_state": {"method": "r²SCAN+rVV10", "program": "dft", "energy_above_hull_meV_per_atom": 1, "magnetic_order": null}, "notes_on_the_results": {"notes": ["By Löwdin's projections in the DFT code, Pt's d orbitals hold 9.18 electrons, and dxy + dx²−y² − (dxz + dyz)/2 − dz² is +0.01, with z along the axis of Vzz. These counts move charge from anions to cations, so they compare only between sites with like neighbours, and to about 0.03 electron. A positive imbalance makes Vzz more positive, but uneven p orbitals, which aren't counted, often outweigh it.", "The gradient at Pt is what is left of large parts that cancel.", "At Sr1 and Sr2, a coarser mesh of k-points may change the gradient by up to a quarter, or by 0.04 × 10²¹ V/m² where it is small."]}, "run_times": {"this_property": ["r²SCAN+rVV10 single point with electric field gradients (10 atoms, 864 k-points): 3.3 min on 4 vCPUs (Intel Xeon).", "r²SCAN+rVV10 single point with electric field gradients on a coarser k-mesh as a check (10 atoms, 480 k-points): 2.5 min on 4 vCPUs (Intel Xeon).", "r²SCAN+rVV10 single point (10 atoms, 192 k-points): 14 s on 16 vCPUs (AMD EPYC).", "Together these used 27 vCPU-minutes."]}}